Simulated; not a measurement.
{"formula": "Sc2(CN2)3", "space_group": "R-3c", "property": "point defect", "of": {"defect": "Sc vacancy"}, "method": {"name": "HSE06 supercell at one k-point, with the atoms held where r²SCAN left them after a search in PBEsol, and corrected for its size", "program": "VASP 6.6.1, with our DFT code for the band gap and the permittivities, and pydefect 0.10.1 for the correction", "known_error": "This sort of defect wasn't checked systematically, but donors' levels deeper than 0.1 eV were 0.3 eV from measured ones on average, and anion vacancies' 0.5 eV; it binds localised holes less deeply than our study in r²SCAN, by up to 2 eV in the widest gaps."}, "notes": ["Charges from +3 to −3 were calculated, in a supercell of 66 atoms whose images lie 10.2 Å apart. There, at one mean-value k-point, away from Γ, VASP relaxed 49 defect structures with PBEsol, and then, with r²SCAN, the best at each charge that the defect held. A relaxation stops, often at its first step in the second functional, once it is predicted to gain under 4 meV more in the first or 8 meV in the second, and that gain is counted. One that runs out of steps may have up to 50 meV left. The size correction (after Kumagai and Oba) uses a static permittivity of 7.6 to 18.4 by axis.", "The remaining notes are on the crystal's structure and ground state.", "The gap in r²SCAN is typically 20 to 30% too narrow, by our tests."], "caution": "Some of these results are doubtful; see the notes after them.", "values": {"host_band_gap_eV": 4.67, "stable_charges": null, "transition_levels": [{"charges": "+3/+2", "above_valence_band_eV": null, "below_conduction_band_eV": null}, {"charges": "+2/+1", "above_valence_band_eV": null, "below_conduction_band_eV": null}, {"charges": "+1/-1", "above_valence_band_eV": null, "below_conduction_band_eV": null}, {"charges": "-1/-3", "above_valence_band_eV": 1.76, "below_conduction_band_eV": 2.91}]}, "structure": {"cell": {"a": 5.958, "c": 28.96}, "sites": [["Sc", "12c", 0, 0, 0.1649], ["C", "18e", 0.3026, 0, 0.25], ["N", "36f", 0.0011, 0.4021, 0.957]], "relaxed_in": "r²SCAN", "starting_structure": "a calculated one from the Materials Project"}, "ground_state": {"method": "r²SCAN", "program": "our DFT code", "energy_above_hull_meV_per_atom": 0, "magnetic_order": "none"}, "notes_on_the_results": {"notes": ["VASP then ran HSE06 on seven of the defect's structures and on the perfect cell, with the atoms held. Those are the states that were stable in r²SCAN or might become so, and the hybrid hasn't tested any other charge. The valence-band top is the perfect cell's highest level, moved by r²SCAN's step from its k-point to the true top, and the gap of 4.7 eV is HSE06's by our DFT code.", "As the Fermi level rises through the gap, the defect's charge seems to go from +3 to +2, then +1, then −1, then −3. (+3/+2) isn't settled, and came out 0.18 eV above the valence-band top and 4.48 eV below the conduction-band bottom. (+2/+1) isn't settled, and came out 0.67 eV above the valence-band top and 4.00 eV below the conduction-band bottom. (+1/−1) isn't settled: at a charge of 0, its hole might trap itself in so polar a crystal, and no distortion that would trap it was calculated. Whatever that state's energy, the charges +1 and −1 cross 0.91 eV above the valence-band top and 3.76 eV below the conduction-band bottom, so the acceptor level is at least that deep. The charge of +1 may not be stable at all, since the state at a charge of 0 may lie lower. (−1/−3) lies 1.76 eV above the valence-band top and 2.91 eV below the conduction-band bottom. It takes more than one electron at once (negative U), and there the charge −2 lies 0.21 eV higher.", "Counting from the valence-band top, the study from r²SCAN's energies, in the same gap, has (+3/+2) at 0.27 eV; (+2/+1) at 0.59 eV; (+1/−1) unsettled at 0.83 eV; (−1/−2) unsettled at 1.20 eV; (−2/−3) at 1.99 eV. That study's energy at a charge of −2 isn't plain r²SCAN's, whose self-interaction tends to spread a carrier. The trapped hole's energy is taken from its orbital, as calculated in the same structure without that carrier. Not all of that study's levels are settled.", "At a charge of −3, its 6 nearest N (at first 2.18 to 2.23 Å away) move by 0.2 to 0.5 Å outwards. At a charge of −1, one N atom nearby moves 1.3 Å, and then has 1 C at 1.25 Å and 1 N at 1.44 Å. At a charge of +1, one N atom nearby moves 2.0 Å, and then has 2 N at 1.28 to 1.32 Å. At a charge of +2, with one unpaired electron and 45% of the atoms' spin on one N, one N atom nearby moves 3.0 Å, into the empty site, and then has 3 N at 1.37 to 1.40 Å. At a charge of +3, one N atom nearby moves 3.2 Å, into the empty site, and then has 3 N at 1.32 to 1.35 Å.", "At a charge of +3, HSE06 leaves a force of 1.2 eV/Å, net of any in the perfect cell, on an atom, so that state might gain up to some tenths of an eV by relaxing. With self-interaction taken out, the study in r²SCAN traps a hole 1.99 eV from the valence-band top, at a charge of −2. Methods can differ by half an eV or more on such a carrier, even on one structure.", "At a charge of −1 or above, the vacancy's holes can bond the anions around it in many ways. So further starting structures brought those anions together, or moved one towards the empty site. The most promising new structures, if any, were also relaxed in r²SCAN, and count where it finds them clearly lower. A still lower one isn't ruled out. That near the valence-band top, and at so high a charge, (+3/+2) may not lie in the gap at all, given the error of the correction for the cell's size.", "At a charge of +2 and +3 it has in effect become N on Sc's site beside a vacancy of N. No barrier to that change was calculated, so a plain vacancy may persist, with other levels. Only the nearest neighbours are listed, so longer bonds may be left out.", "HSE06 often makes so wide a gap too narrow, by a few tenths of an eV or, in the widest, by over 2 eV, so levels may lie further from one edge or both than is given, and one just inside the true gap may be missed."]}, "run_times": {"this_property": ["Our DFT code, r²SCAN single point (22 atoms, 32 k-points): 6 s on 4 vCPUs (AMD EPYC 9R45).", "Our DFT code, HSE06 single point with band energies (22 atoms, 25 k-points, bands at 6 k-points): 93 s on 16 vCPUs (AMD EPYC).", "Our DFT code, r²SCAN single point with band energies (22 atoms, 64 k-points, bands at 4 k-points): 9 s on 4 vCPUs (AMD EPYC).", "Our DFT code, r²SCAN DFPT Γ-point phonons, permittivity and Born charges with their ground state (22 atoms, 32 k-points, further k-points of its own for the field's response): 82 s on 4 vCPUs (Intel Xeon 6975P-C).", "pydefect, finite-size charge corrections, 68 runs: 2 to 5 s each on 4 vCPUs (AMD EPYC), summing to 3.1 min.", "Its runs, timed or not, include those on the perfect crystal, and the semilocal search for the defect's structures."]}}